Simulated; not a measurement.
{"formula": "Rh2HfGa", "space_group": "I4/mmm", "property": "relaxed structure and formation energy", "method": {"name": "r²SCAN", "program": "dft", "known_error": "On alloys and other crystals with few anions or none in our tests, it missed measured formation enthalpies by 0.05 eV per atom and volumes by 1.5% on average. Its competing phases and elements may have used one too. Put on one zero, their energies agreed within 0.13 meV per atom in nine of ten, but about one magnetic run in fifty ended in another state."}, "notes": ["A learned potential took the relaxation's first steps, and DFT finished it. No distortion of lower symmetry was looked for, except any that an order of spins or orbitals brings, so the crystal may be unstable against one.", "The values with spin–orbit coupling rest on a further run, with no atom moved. All the others leave it out.", "The hull is built from a list of measured and predicted phases of these elements, in the same method. Most of those were relaxed by a learned potential and then loosely by DFT, which in a few left the potential's cell as it was.", "In our tests the cohesive energies of 22 transition metals missed by 0.4 eV per atom on average, and a compound carries its elements' errors in proportion.", "The states at the Fermi level are averaged over about 0.1 eV.", "The formation energy is relative to fcc Rh, hcp Hf and α-Ga."], "caution": "Some of these results are doubtful; see the notes after them.", "values": {"formation_energy_eV_per_atom": -0.979, "energy_above_hull_meV_per_atom": 0, "cohesive_energy_eV_per_atom": 6.0, "band_gap_eV": 0.0, "states_at_fermi_level_per_eV_per_atom": 0.24, "unenhanced_sommerfeld_coefficient_mJ_per_K2_per_mol_of_atoms": 0.56, "density_g_per_cm3": 12.33, "volume_Å3_per_atom": 15.28, "magnetic_order": "none", "formation_energy_with_spin_orbit_eV_per_atom": -0.981, "band_gap_with_spin_orbit_eV": 0.0, "states_at_fermi_level_with_spin_orbit_per_eV_per_atom": 0.24, "dimensions_of_bonding": 3, "is_polar": false, "nearest_neighbours_Å": {"Rh–Ga": 2.72, "Rh–Hf": 2.72}, "neighbours": {"Rh": "4 Hf at 2.72 Å, 4 Ga at 2.72 Å and 4 Rh at 2.98 Å [cuboctahedron]", "Hf": "8 Rh at 2.72 Å and 4 Ga at 2.98 Å [cuboctahedron]", "Ga": "8 Rh at 2.72 Å and 4 Hf at 2.98 Å [cuboctahedron]"}, "lowest_mixture_of_other_formulas": [{"formula": "Hf2Rh5Ga", "space_group": "Pbam", "share_of_atoms": 0.444, "formation_energy_eV_per_atom": -0.946, "structure_is_from": "Alexandria"}, {"formula": "HfRhGa", "space_group": "P-62m", "share_of_atoms": 0.333, "formation_energy_eV_per_atom": -0.873, "structure_is_from": "the Materials Project"}, {"formula": "HfRh4Ga3", "space_group": "P4/mmm", "share_of_atoms": 0.222, "formation_energy_eV_per_atom": -0.851, "structure_is_from": "Alexandria"}], "energy_above_that_mixture_meV_per_atom": -78}, "structure": {"cell": {"a": 4.208, "c": 6.905}, "sites": [["Rh", "4d", 0, 0.5, 0.25], ["Hf", "2a", 0, 0, 0], ["Ga", "2b", 0, 0, 0.5]], "relaxed_in": "r²SCAN", "before_relaxation": {"source": "a calculated one from the Open Quantum Materials Database", "space_group": "I4/mmm", "cell": {"a": 4.234, "c": 6.971}, "sites": [["Rh", "4d", 0, 0.5, 0.25], ["Hf", "2a", 0, 0, 0], ["Ga", "2b", 0, 0, 0.5]]}}, "notes_on_the_results": {"notes": ["Learned potentials relaxed some other structures of this formula and put them higher, and DFT didn't calculate them, so one may still be lower. The nearest is in space group Fm-3m, and is estimated to lie about 30 meV per atom higher.", "The relaxed crystal is itself among the listed phases, one from OQMD.", "No lower state came from starting with parallel spins."]}, "run_times": {"relaxation_and_ground_state": ["The learned potential PET-MAD, first guess at the structure, which DFT may not use (4 atoms): 13 s on 4 vCPUs (AMD EPYC).", "r²SCAN single point, 4 runs (4 atoms): from 5 s (144 k-points, spin-polarised) to 11 s (600 k-points, spin-polarised, light settings) on 4 vCPUs (AMD EPYC), summing to 33 s.", "r²SCAN relaxation (4 atoms, 600 k-points, 6 steps): 13 s on 4 vCPUs (AMD EPYC).", "r²SCAN relaxation (4 atoms, 3,456 k-points, 5 steps): 15 s on 16 vCPUs (AMD EPYC).", "r²SCAN single point with band energies (4 atoms, 800 k-points, bands at 301 k-points): 15 s on 4 vCPUs (AMD EPYC).", "r²SCAN single point with density of states (4 atoms, 14×14×14 k-mesh): 21 s on 4 vCPUs (AMD EPYC).", "r²SCAN+SOC single point with density of states (4 atoms, 14×14×14 k-mesh): 18 s on 16 vCPUs (AMD EPYC).", "Together these used 15 vCPU-minutes."]}}